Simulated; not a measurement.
{"formula": "C6H12O6", "space_group": "P-1", "property": "effective masses", "method": {"name": "r²SCAN+rVV10 without spin–orbit coupling or phonons, as the bare bands' conductivity masses, averaged over each edge's carriers at 300 K", "program": "The DFT code and BoltzTraP2 26.3.1"}, "notes": ["A carrier's mass is the harmonic mean over directions.", "The distance to the next band is the least at one k-point, among the states within 0.1 eV of the edge.", "Coordinates of k are in the reciprocal axes of the conventional cell.", "The remaining notes are on the crystal's structure and ground state.", "In a crystal of molecules, the gap in r²SCAN+rVV10 was typically 35 to 45% narrower than by G₀W₀ in our tests."], "caution": "Some of these results are doubtful; see the notes after them.", "structure": {"cell": {"a": 6.659, "b": 6.614, "c": 8.458, "alpha": 94.16, "beta": 100.94, "gamma": 97.83}, "sites": [["C", "2i", 0.0413, 0.1673, 0.4026], ["C", "2i", 0.1201, 0.8283, 0.4921], ["C", "2i", 0.2106, 0.0442, 0.4676], ["C", "2i", 0.2795, 0.4357, 0.9976], ["C", "2i", 0.3938, 0.6368, 0.0905], ["C", "2i", 0.4263, 0.2798, 0.9849], ["H", "2i", -0.0059, 0.3013, 0.0021], ["H", "2i", 0.0375, 0.9042, 0.7181], ["H", "2i", 0.0459, 0.7457, 0.3733], ["H", "2i", 0.1423, 0.3786, 0.2762], ["H", "2i", 0.2074, 0.4657, 0.8751], ["H", "2i", 0.2447, 0.581, 0.52], ["H", "2i", 0.2927, 0.8754, 0.193], ["H", "2i", 0.3002, 0.1203, 0.584], ["H", "2i", 0.2914, -0.0068, 0.959], ["H", "2i", 0.4528, 0.6101, 0.2167], ["H", "2i", 0.4726, 0.1317, 0.3905], ["H", "2i", 0.489, 0.2437, 0.1078], ["O", "2i", 0.1245, 0.354, 0.0787], ["O", "2i", 0.1318, 0.3711, 0.3902], ["O", "2i", 0.254, 0.783, 0.0899], ["O", "2i", 0.2831, 0.7254, 0.565], ["O", "2i", 0.3183, 0.0998, 0.8886], ["O", "2i", 0.3445, 0.0326, 0.3555]], "relaxed_in": "r²SCAN+rVV10", "starting_structure": "a measured one from the Crystallography Open Database"}, "values": {"electron_mass_mₑ": 1.5, "electron_masses_by_direction_mₑ": {"at 16° from [011]": 0.96, "at 24° from the normal to the bc plane": 1.4, "at 22° from [1−11]": 3.2}, "electron_density_of_states_mass_mₑ": 2.3, "effective_density_of_conduction_states_at_300_K_per_cm3": 9e+19, "conduction_bottom_at": "near k = (0.09, 0.26, −0.37)", "distance_to_the_next_conduction_band_eV": 0.25, "hole_mass_mₑ": 11, "hole_masses_by_direction_mₑ": {"at 19° from the normal to the ac plane": 5.7, "at 9° from a": 14, "at 12° from the normal to the ab plane": 38}, "hole_density_of_states_mass_mₑ": 9.9, "effective_density_of_valence_states_at_300_K_per_cm3": 7.9e+20, "valence_top_at": "zone-boundary point k = (0.5, 0, 0)", "distance_to_the_next_valence_band_eV": 0.06}, "ground_state": {"method": "r²SCAN+rVV10", "program": "dft", "energy_above_hull_meV_per_atom": 187, "magnetic_order": "none"}, "notes_on_the_results": {"notes": ["The remaining notes are on the crystal's structure and ground state.", "Another structure of this formula, a measured one (COD 5000199) in space group P2_12_12_1, made of separate C₃H₆O₃ molecules, lies 37 meV per atom below the crystal."], "on_the_method": {"known_error": "We have no test on crystals of molecules or on bands as narrow as its holes', whose masses depend strongly on the functional, and whose real carriers often hop as small polarons."}}, "run_times": {"this_property": ["r²SCAN+rVV10 single point with band energies, 6 runs (48 atoms, 30 k-points): from 8 s (bands at 1 k-point) to 37 s (bands at 289 k-points) on 16 vCPUs (Intel Xeon), summing to 2.9 min.", "BoltzTraP2, band interpolation and Boltzmann transport (48 atoms, 5 bands, 580 irreducible k-points): 9 s on 4 vCPUs (AMD EPYC).", "Together these used 46 vCPU-minutes."]}}